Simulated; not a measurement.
{"what": "The least recoil energy that knocks O off a surface, as in sputtering and in the ion step of plasma atomic layer etching", "surface": "hydroxylated monoclinic HfO₂(001), with 7.6 bridging OH per nm²", "kick": "It's given to the O atom, along the outward normal.", "series": "Other records change the material, its ending, the modifier, its coverage, the kicked atoms or the angle.", "method": "Born–Oppenheimer molecular dynamics in plane-wave PAW DFT, with r²SCAN in VASP, a cutoff of 400 eV and no dipole correction. It has Γ alone, Gaussian smearing of 0.08 eV, whose free energy it follows, and the PAW files H, Hf_pv and O.", "search": "The kicked atoms are given one common velocity, and the rest start still, at 0 K. Velocity Verlet moves them on VASP's forces, with no thermostat and a time step that keeps each move under about 0.1 Å. As bonds stretch, the electrons are solved again from spin-polarised starts, and a lower state is taken. A trial near the threshold then goes back to about where that state became the lower. The energy that it still gains is added to the outward motion of the kicked atoms and their ligands. A trial ends once the leading atom has turned back, or has come clear, with whatever it carries, by 2.5 Å more than the covalent radii's sum and at least 4 Å, or by 0.8 Å less once it's over the whole slab and pulled by under 0.2 eV/Å. One that does neither in 1.6 ps or 700 steps, or that nears the slab's next image, counts as not leaving. One that is clear counts as leaving if it has energy to spare. That is its kinetic energy along the normal, less the binding that remains and the numerical drift of the total energy, of which a hot molecule, or one with atoms that weren't kicked, is charged only its rise's share. The binding comes from the slab and the fragment calculated apart, each neutral and as it stands. Kicks are tried until one that takes it off and one that doesn't lie within 6%. That assumes that a stronger kick never does less, which can fail where the atom runs into others or can take them with it. Where that seemed likely, a weaker kick was tried too.", "limits": "This is one site and one direction, and counts only the first flight. What leaves is taken to be neutral, and the electrons stay in their lowest state that was found. Their total spin is free to change, which a real flight may be too quick for, and would then cost more. There are no vibrations, which would spread the threshold, and no spin–orbit coupling, which would lower it for a heavy open-shell atom. It isn't the ion energy at which sputtering begins, since an ion passes on only part of its energy, and that has to be turned outwards.", "check_against_measurements": "Three thresholds in r²SCAN were checked against electron-beam damage. A threshold's largest part is the energy to free an atom, which was checked by 24 elements' cohesive energies, without zero-point or spin–orbit terms. In r²SCAN those are a mean of 0.36 eV (6%) off, and the differences between elements 0.51 eV (25%), of which 94% have the right sign. The three thresholds meet the marks that were set beforehand, and those differences miss theirs, of 20%. Neither check has a surface of this sort, so it's unchecked.", "slab": "Hf₃₂H₁₆O₇₂, over 106 Å². The slab was cut from the bulk crystal, with 4 trilayers, of which the lowest is held. Water was split on it, at places that were sought with the learned potential PET-MAD and ranked in r²SCAN+rVV10. Its back has the same ending, which is held too. Its lattice is r²SCAN+rVV10's, from our DFT code. Its free atoms were relaxed in r²SCAN in VASP, to a largest force of 0.03 eV/Å.", "threshold_in_r²SCAN": {"eV": 12.5, "between_eV": [12.09, 12.76], "found": "where the spare energy vanishes, by interpolation", "the_O_leaves_just_above_it_as": "O", "ratio_to_the_frozen_removal_energy": 1.26}, "the_kicked_atoms": {"about": "In r²SCAN, before the kick. Bonds are judged by distance, up to 1.25 times the covalent radii's sum, but none is counted between a compound's cations, and only one for an H on a non-metal. Bader's charges scatter by about 0.1 e between like atoms.", "kicked_mass_Da": 16.0, "depth_of_the_O_under_the_highest_atom_Å": 2.22, "bonds_to_the_rest_Å": {"O–Hf": [2.05, 2.05, 2.21]}, "Bader_charges_e": {"the_kicked_O": -1.31, "mean_of_the_atoms_that_hold_it": {"Hf": 2.62}}, "the_slab's_gap_on_these_k_points_eV": 4.88}, "frozen_removal_energy": {"about": "The energy to take the kicked atoms far away with every atom frozen, theirs and the slab's, as single points on the r²SCAN structure. The slab and the free atoms are each neutral, and each the lowest that a few starting spins led to. The other methods start from r²SCAN's electronic states, and only rVV10 has long-range dispersion. Nothing relaxes, so it's more than a desorption energy.", "eV": {"r²SCAN": 9.9, "r²SCAN+rVV10": 10.01, "PBEsol": 10.13, "RPBE": 9.08, "HSE06": 9.52}, "the_methods": "agree that it costs energy", "spread_eV": 1.04, "spread_%_of_r²SCAN's": 10.6, "moments_in_r²SCAN_μB": {"free O": 2, "the slab that is left": 0.0}}, "trials_in_r²SCAN": [{"kick_eV": 12.09, "outcome": "O comes clear, but would fall back", "after_fs": 132, "steps_calculated": 103, "highest_rise_Å": 5.42, "kinetic_energy_along_the_normal_eV": 0.08, "binding_that_remains_eV": 0.61, "spare_eV": -0.59, "gained_by_changes_of_spin_state_eV": 0.04, "drift_of_the_total_energy_%_of_the_kick": 0.6}, {"kick_eV": 12.76, "outcome": "O leaves", "after_fs": 90, "steps_calculated": 81, "highest_rise_Å": 5.52, "kinetic_energy_along_the_normal_eV": 1.04, "binding_that_remains_eV": 0.55, "spare_eV": 0.33, "gained_by_changes_of_spin_state_eV": 0.24, "drift_of_the_total_energy_%_of_the_kick": 1.2}, {"kick_eV": 14.17, "outcome": "O leaves", "after_fs": 61, "steps_calculated": 57, "highest_rise_Å": 5.08, "kinetic_energy_along_the_normal_eV": 2.88, "binding_that_remains_eV": 0.5, "spare_eV": 2.22, "gained_by_changes_of_spin_state_eV": 0.07, "drift_of_the_total_energy_%_of_the_kick": 1.1}], "least_energy_of_a_particle_that_could_give_the_kick": {"about": "By the kinematics of one elastic head-on collision, from the r²SCAN threshold. They hold only for one direct hit from behind the atom, as by an electron that has crossed a thin foil, and aren't thresholds for a plasma's ions.", "an_ion_eV": {"He": 19.6, "Ne": 12.7, "Ar": 15.3, "Kr": 23.2, "Xe": 32.3}, "an_electron_keV": 84.3}, "tests_of_the_method": {"The frozen removal energy in r²SCAN on a shifted 2×2 mesh": {"eV": 9.95, "difference_eV": 0.04, "difference_%": 0.4}, "The whole search in PBEsol, on the slab relaxed in it at the same lattice": {"eV": 12.5, "difference_eV": -0.02, "difference_%": -0.2, "between_eV": [12.16, 12.83], "note": "The kicks that were tried don't resolve this difference."}, "The whole search in RPBE, on the slab relaxed in it at the same lattice": {"eV": 11.7, "difference_eV": -0.81, "difference_%": -6.5, "between_eV": [11.32, 11.94]}}, "structure": {"about": "In Å, with atoms counted from 0.", "cell": [[10.179, 0.0, 0.0], [0.0, 10.368, 0.0], [0.0, 0.0, 25.5]], "symbols": ["H", "H", "H", "H", "O", "O", "O", "O", "H", "H", "H", "H", "O", "O", "O", "O", "O", "O", "O", "O", "Hf", "Hf", "Hf", "Hf", "Hf", "Hf", "Hf", "Hf", "O", "O", "O", "O", "O", "O", "O", "O", "O", "O", "O", "O", "O", "O", "O", "O", "Hf", "Hf", "Hf", "Hf", "Hf", "Hf", "Hf", "Hf", "O", "O", "O", "O", "O", "O", "O", "O", "O", "O", "O", "O", "O", "O", "O", "O", "Hf", "Hf", "Hf", "Hf", "Hf", "Hf", "Hf", "Hf", "O", "O", "O", "O", "O", "O", "O", "O", "O", "O", "O", "O", "O", "O", "O", "O", "Hf", "Hf", "Hf", "Hf", "Hf", "Hf", "Hf", "Hf", "O", "O", "O", "O", "O", "O", "O", "O", "H", "H", "H", "H", "O", "O", "O", "O", "H", "H", "H", "H"], "positions": [[8.379, 7.145, 2.0], [3.289, 7.146, 2.0], [3.292, 1.962, 2.0], [8.381, 1.962, 2.001], [8.919, 6.507, 2.472], [3.829, 6.508, 2.472], [8.92, 1.324, 2.473], [3.831, 1.323, 2.473], [0.564, 5.377, 2.64], [0.565, 0.193, 2.641], [5.654, 0.192, 2.641], [5.653, 5.374, 2.643], [9.429, 9.07, 2.774], [4.34, 9.07, 2.774], [9.429, 3.885, 2.775], [4.339, 3.886, 2.775], [1.187, 5.975, 3.099], [6.277, 0.791, 3.099], [1.188, 0.791, 3.1], [6.276, 5.973, 3.1], [2.993, 4.966, 3.691], [8.083, 4.966, 3.691], [2.994, 10.15, 3.691], [8.083, 10.15, 3.691], [10.158, 7.59, 3.924], [5.069, 7.59, 3.924], [10.158, 2.406, 3.924], [5.069, 2.406, 3.925], [1.733, 8.621, 4.218], [6.823, 8.621, 4.218], [6.823, 3.437, 4.218], [1.733, 3.438, 4.218], [3.592, 6.409, 5.028], [8.681, 6.409, 5.028], [3.591, 1.225, 5.029], [8.681, 1.225, 5.029], [4.026, 9.074, 5.309], [9.116, 3.89, 5.309], [4.026, 3.89, 5.309], [9.116, 9.074, 5.309], [0.815, 6.826, 5.827], [5.904, 6.826, 5.827], [5.904, 1.642, 5.827], [0.815, 1.642, 5.828], [7.548, 7.955, 6.194], [2.459, 7.954, 6.194], [7.548, 2.77, 6.194], [2.459, 2.77, 6.194], [4.701, 5.403, 6.651], [9.79, 5.403, 6.651], [4.7, 0.219, 6.651], [9.79, 0.219, 6.651], [6.382, 4.253, 6.943], [1.293, 9.437, 6.943], [6.382, 9.437, 6.943], [1.293, 4.253, 6.943], [8.223, 6.512, 7.585], [3.134, 6.512, 7.585], [8.224, 1.328, 7.585], [3.134, 1.328, 7.585], [3.617, 9.024, 7.871], [8.707, 9.024, 7.871], [8.707, 3.84, 7.871], [3.617, 3.84, 7.871], [0.367, 6.095, 8.516], [5.456, 0.91, 8.517], [5.456, 6.094, 8.517], [0.367, 0.91, 8.517], [2.053, 10.131, 8.806], [2.053, 4.946, 8.806], [7.142, 10.131, 8.806], [7.142, 4.946, 8.806], [9.38, 7.584, 9.263], [4.291, 7.584, 9.263], [9.38, 2.4, 9.263], [4.291, 2.4, 9.263], [0.856, 8.698, 9.617], [5.945, 8.698, 9.617], [5.945, 3.514, 9.617], [0.856, 3.514, 9.617], [2.722, 6.46, 10.153], [7.811, 6.46, 10.153], [2.722, 1.275, 10.153], [7.811, 1.275, 10.153], [8.258, 9.127, 10.425], [3.169, 9.127, 10.425], [8.258, 3.943, 10.425], [3.169, 3.943, 10.425], [10.099, 6.933, 11.251], [5.009, 6.933, 11.251], [10.099, 1.749, 11.251], [5.009, 1.749, 11.251], [6.767, 7.945, 11.524], [1.678, 7.945, 11.524], [6.767, 2.761, 11.524], [1.678, 2.761, 11.524], [8.839, 0.214, 11.77], [3.749, 0.214, 11.77], [3.749, 5.398, 11.77], [8.839, 5.398, 11.77], [5.569, 4.395, 12.318], [0.479, 9.579, 12.319], [5.569, 9.579, 12.318], [0.479, 4.395, 12.318], [7.502, 6.488, 12.692], [2.413, 6.488, 12.692], [2.413, 1.304, 12.692], [7.502, 1.303, 12.692], [6.196, 4.999, 12.774], [6.195, 10.182, 12.775], [1.105, 10.181, 12.776], [1.106, 4.998, 12.775], [8.004, 9.042, 12.964], [2.915, 9.042, 12.964], [2.915, 3.858, 12.964], [8.004, 3.857, 12.964], [3.428, 8.402, 13.47], [8.517, 8.402, 13.469], [8.518, 3.218, 13.469], [3.428, 3.218, 13.47]], "held_atoms": [0, 1, 2, 3, 4, 5, 6, 7, 8, 9, 10, 11, 12, 13, 14, 15, 16, 17, 18, 19, 20, 21, 22, 23, 24, 25, 26, 27, 28, 29, 30, 31, 32, 33, 34, 35], "kicked_atoms": [88], "direction_of_the_kick": [0, 0, 1], "moves_of_over_0.2_Å_by_the_end_of_the_trial_at_12.76_eV": {"Hf 72": [-0.04, 0.09, -0.19], "O 88": [-0.54, -0.3, 5.52], "Hf 93": [0.04, 0.0, 0.23], "Hf 99": [-0.02, 0.03, 0.28], "H 111": [-0.12, 0.05, 0.25], "O 112": [0.18, -0.18, -0.17], "O 113": [0.03, 0.11, 0.19], "H 116": [0.18, 0.15, 0.04], "H 118": [-0.1, -0.02, 0.24], "H 119": [-0.16, 0.11, 0.14]}}, "run_times": ["r²SCAN relaxation in VASP (120 atoms): 530 s on 32 vCPUs (AMD EPYC).", "single point in VASP (r²SCAN), 7 runs (119 to 120 atoms): 121 to 516 s each on 32 vCPUs (AMD EPYC, Intel Xeon).", "single points of a free atom or molecule in VASP, in several spin states (r²SCAN) (1 atoms): 37 s on 16 vCPUs (AMD EPYC).", "a leg of a r²SCAN trajectory in VASP, 9 runs (120 atoms): 3,062 to 4,809 s each on 32 vCPUs (AMD EPYC, Intel Xeon).", "PBEsol relaxation in VASP (120 atoms): 311 s on 32 vCPUs (AMD EPYC).", "a leg of a PBEsol trajectory in VASP, 5 runs (120 atoms): 1,161 to 4,601 s each on 32 vCPUs (AMD EPYC, Intel Xeon).", "single point in VASP (PBEsol) (119 atoms): 208 s on 32 vCPUs (Intel Xeon).", "single points of a free atom or molecule in VASP, in several spin states (PBEsol) (1 atoms): 27 s on 16 vCPUs (AMD EPYC).", "RPBE relaxation in VASP (120 atoms): 751 s on 32 vCPUs (Intel Xeon).", "a leg of a RPBE trajectory in VASP, 5 runs (120 atoms): 1,074 to 4,611 s each on 32 vCPUs (AMD EPYC, Intel Xeon).", "single point in VASP (RPBE), 3 runs (119 atoms): 199 to 239 s each on 32 vCPUs (Intel Xeon).", "single points of a free atom or molecule in VASP, in several spin states (RPBE) (1 atoms): 9 s on 16 vCPUs (AMD EPYC).", "single points in VASP (r²SCAN, r²SCAN+rVV10, PBEsol, RPBE), 2 runs (119 to 120 atoms): 138 to 728 s each on 32 vCPUs (AMD EPYC, Intel Xeon).", "single points of a free atom or molecule in VASP, in several spin states (r²SCAN, r²SCAN+rVV10, PBEsol, RPBE) (1 atoms): 45 s on 16 vCPUs (AMD EPYC).", "r²SCAN single point in VASP, with Bader's charges by critic2 (120 atoms): 153 s on 32 vCPUs (AMD EPYC).", "single points in VASP (r²SCAN, HSE06), 2 runs (119 to 120 atoms): 575 to 839 s each on 32 vCPUs (AMD EPYC).", "single points of a free atom or molecule in VASP, in several spin states (r²SCAN, HSE06) (1 atoms): 55 s on 16 vCPUs (AMD EPYC)."]}